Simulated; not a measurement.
{"formula": "Cs4CuAgAs2", "space_group": "C2/m", "property": "refractive index and optical absorption", "method": {"name": "r²SCAN+rVV10 by independent particles, moved to HSE06's gap, without excitons, local fields, phonons or spin–orbit coupling", "program": "dft", "known_error": "In our tests on 54 crystals with direct gaps over 1.2 eV, it missed the refractive index measured below the gap by 3% on average, while Abbe numbers were about a quarter too high, and absorption near the edge was often only half the measured."}, "notes": ["The onsets share the error of HSE06's gap. In our tests on 80 compounds of Cu or Ag, HSE06 missed the measured gap by 0.35 eV on average, and was usually too narrow.", "The remaining notes are on the crystal's structure and ground state.", "The gap in r²SCAN+rVV10 is typically 20 to 30% too narrow, by our tests."], "caution": "Some of these results are doubtful; see the notes after them.", "values": {"refractive_index_at_long_wavelengths": 2.56, "electronic_permittivity": 6.58, "refractive_index_at_589_nm": 3.2, "refractive_index_at_589_nm_by_polarisation": {"along b": 2.62, "at 45° from a": 3.35, "at 43° from c": 3.55}, "birefringence_at_long_wavelengths": 0.317, "birefringence_at_589_nm": 0.928, "abbe_number": null, "onset_of_direct_absorption_at_1_per_μm_eV": 1.84, "onset_above_band_gap_eV": 0.22, "onset_of_direct_absorption_at_10_per_μm_eV": 2.4, "direct_absorption_at_589_nm_per_μm": 3.6, "efficiency_of_an_ideal_solar_cell_0.5_μm_thick_by_direct_absorption_percent": 23.2}, "structure": {"cell": {"a": 7.855, "b": 11.091, "c": 6.358, "beta": 91.26}, "sites": [["Cs", "8j", 0.1497, 0.3306, 0.251], ["Cu", "2a", 0, 0, 0], ["Ag", "2c", 0, 0, 0.5], ["As", "4i", 0.2325, 0, 0.2322]], "relaxed_in": "r²SCAN+rVV10", "starting_structure": "a calculated one from the Open Quantum Materials Database"}, "ground_state": {"method": "r²SCAN+rVV10", "program": "dft", "energy_above_hull_meV_per_atom": 2, "magnetic_order": "none"}, "notes_on_the_results": {"notes": ["Every transition is moved up by 0.45 eV, which makes the least direct gap 1.72 eV, as in HSE06. The band gap in HSE06 is 1.62 eV, and without phonons nothing is absorbed between the two.", "The transition across r²SCAN+rVV10's least direct gap, at Γ, is weak: its Kane energy 2|p|²/m is 0.41 eV, as a mean over polarisations. The first transition at that point whose mean Kane energy is 1 eV or more lies 0.69 eV higher.", "Some polarisation reaches 1 per μm at 1.74 eV, and at 2.13 eV all of them do, a spread of 0.39 eV. The first polarisation lies along b and the last at 12° from c, 90° apart.", "Up to 9 eV, the mean ε₂, smoothed by 0.1 eV, has peaks of 8.3 at 3.3 eV and 7.1 at 4.8 eV.", "Light of 589 nm lies above the direct gap, so the index there is the real part of a complex one, which we haven't tested and which can change fast with the wavelength. The mean index rises by 0.3483 from 656 to 486 nm, for an Abbe number of 6.3, which doesn't count, since the crystal absorbs at or near those wavelengths.", "Sunlight (AM1.5G) offers 24.8 mA/cm² above the band gap of 1.62 eV, of which a film 500 nm thick on a mirror, with no reflection at its front, absorbs 19.2 by direct transitions. With only the radiative loss of a perfect absorber with that gap, a film's efficiency would be 23.2%."]}, "run_times": {"this_property": ["HSE06 single point with band energies (8 atoms, 64 k-points, bands at 1 k-point): 18 s on 16 vCPUs (AMD EPYC).", "r²SCAN+rVV10 single point with independent-particle optics (8 atoms, 64 k-points, 100 bands, k·p interpolation between the k-points): 66 s on 4 vCPUs (Intel Xeon).", "r²SCAN+rVV10 single point with independent-particle optics (8 atoms, 64 k-points, 1 k-point for the optics, 14 empty bands): 47 s on 4 vCPUs (Intel Xeon).", "Together these used 12 vCPU-minutes."]}}